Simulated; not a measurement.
{"formula": "Ca2TiSnSi2O10", "space_group": "P-1", "property": "spin–orbit splittings at the band edges", "method": {"name": "r²SCAN with spin–orbit coupling", "program": "dft", "known_error": "In our tests on 11 semiconductors with no atom heavier than tellurium, r²SCAN's split-off energies were typically 5% under the measured ones (in Carrier and Wei, arXiv:cond-mat/0403409), while its gaps are usually too narrow, and its spin splittings have had only one test against measurement (Sakano et al., arXiv:1205.3005)."}, "notes": ["The bands, and so the gap, were made self-consistent with spin–orbit coupling, with no atom moved.", "The crystal has an inversion, which with time reversal keeps every level twofold, so no band's spins are split.", "Coordinates of k are in the reciprocal axes of the conventional cell.", "The remaining notes are on the crystal's structure and ground state.", "In a wide-gap oxide of Ti, V, Nb, Ta, Mo or W, the gap in r²SCAN is typically 0 to 15% below the measured edge of absorption, by our tests."], "structure": {"cell": {"a": 5.462, "b": 5.534, "c": 7.132, "alpha": 104.47, "beta": 103.35, "gamma": 106.02}, "sites": [["Ca", "2i", 0.3334, 0.6666, 0.2245], ["Ti", "1a", 0, 0, 0], ["Sn", "1b", 0, 0, 0.5], ["Si", "2i", 0.3211, 0.6837, 0.7513], ["O", "2i", 0.0799, 0.9243, 0.2405], ["O", "2i", 0.1001, 0.6843, 0.8735], ["O", "2i", 0.2682, 0.3871, 0.5994], ["O", "2i", 0.3222, 0.8879, 0.6206], ["O", "2i", 0.386, 0.2418, 0.0783]], "relaxed_in": "r²SCAN", "starting_structure": "a calculated one from the Materials Project"}, "values": {"r²SCAN_gap_without_the_coupling_eV": 3.69, "r²SCAN_gap_with_the_coupling_eV": 3.69, "valence_top_at": "zone-boundary point k = (0, 0.5, −0.5)", "conduction_bottom_at": "zone-boundary point k = (0, 0.5, 0)", "valence_spin_splitting_meV": 0, "valence_spin_splitting_coefficient_α_eV_Å": 0, "conduction_spin_splitting_meV": 0, "conduction_spin_splitting_coefficient_α_eV_Å": 0}, "ground_state": {"method": "r²SCAN", "program": "dft", "energy_above_hull_meV_per_atom": 1, "magnetic_order": "none"}, "notes_on_the_results": {"notes": ["Without the coupling, neither edge is a threefold level that lies clear of the other bands, so no split-off energy is given."]}, "run_times": {"this_property": ["r²SCAN+SOC single point with band energies (16 atoms, 60 k-points, with a search for the band edges over many further k-points): 16 s on 16 vCPUs (AMD EPYC)."]}}